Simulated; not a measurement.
{"formula": "C8H36N4O16P4", "space_group": "P-1", "property": "band gap", "method": {"name": "HSE06, without phonons or spin–orbit coupling, but for the values that name the coupling", "program": "dft", "known_error": "In our tests on crystals of molecules or rare-gas atoms, HSE06's gap was 2 to 4.6 eV narrower than our G₀W₀'s and 3.8 narrower than one measured band gap, though 0.3 above one edge of absorption."}, "structure": {"cell": {"a": 5.657, "b": 9.749, "c": 11.252, "alpha": 113.44, "beta": 95.22, "gamma": 92.23}, "sites": [["C", "2i", 0.064, 0.0727, 0.4164], ["C", "2i", 0.1034, 0.0684, 0.6349], ["C", "2i", 0.251, 0.7609, 0.0263], ["C", "2i", 0.2533, 0.6909, 0.8783], ["H", "2i", -0.0143, 0.6242, 0.7137], ["H", "2i", 0.0156, 0.1439, 0.3656], ["H", "2i", 0.0869, 0.2367, 0.1527], ["H", "2i", 0.0845, 0.1364, 0.7366], ["H", "2i", 0.1032, 0.4076, 0.1623], ["H", "2i", 0.129, 0.8082, 0.4332], ["H", "2i", 0.16, 0.2575, 0.5957], ["H", "2i", 0.1443, 0.6884, 0.0576], ["H", "2i", 0.1785, 0.8704, 0.0575], ["H", "2i", 0.2417, 0.4666, 0.5239], ["H", "2i", 0.2489, 0.0473, 0.4057], ["H", "2i", 0.2889, 0.0428, 0.6272], ["H", "2i", 0.2777, 0.4385, 0.9784], ["H", "2i", 0.2903, 0.03, 0.9524], ["H", "2i", 0.3665, 0.3857, 0.4001], ["H", "2i", 0.4072, 0.7719, 0.5419], ["H", "2i", 0.4319, 0.7768, 0.075], ["H", "2i", 0.4661, 0.6927, 0.3995], ["P", "2i", 0.3735, 0.5055, 0.8242], ["P", "2i", 0.4166, 0.8191, 0.8233], ["O", "2i", 0.2246, 0.4368, 0.4301], ["O", "2i", 0.2177, 0.4167, 0.8842], ["O", "2i", 0.2571, 0.9564, 0.8576], ["O", "2i", 0.3182, 0.4291, 0.6783], ["O", "2i", 0.3413, 0.1348, 0.0975], ["O", "2i", 0.3684, 0.4744, 0.1206], ["O", "2i", 0.4066, 0.7852, 0.4592], ["O", "2i", 0.4091, 0.7435, 0.6781], ["N", "2i", 0.0022, 0.666, 0.8147], ["N", "2i", 0.0475, 0.159, 0.5579]], "relaxed_in": "r²SCAN+rVV10", "starting_structure": "a measured one from the Crystallography Open Database"}, "values": {"band_gap_eV": 7.28, "gap_type": "direct", "valence_top_at": "Γ", "conduction_bottom_at": "Γ", "least_direct_gap_eV": 7.28, "band_gap_with_spin_orbit_eV": 7.28}, "ground_state": {"method": "r²SCAN+rVV10", "program": "dft", "energy_above_hull_meV_per_atom": 101, "band_gap_eV": 6.14, "magnetic_order": "none"}, "notes_on_the_results": {"notes": ["Spin–orbit coupling doesn't change the gap in r²SCAN on this structure, and so is taken not to change HSE06's."]}, "run_times": {"this_property": ["HSE06 single point with band energies (68 atoms, 12 k-points, bands at 5 k-points): 48 s on 32 vCPUs (Intel Xeon).", "r²SCAN single point, 2 runs (68 atoms): 6 s (16 k-points) and 20 s (72 k-points) on 16 vCPUs (AMD EPYC).", "r²SCAN single point with band energies, 2 runs (68 atoms, 16 k-points): 13 s (bands at 7 k-points) and 24 s (bands at 80 k-points) on 16 vCPUs (AMD EPYC).", "r²SCAN+SOC single point with band energies (68 atoms, 16 k-points, with a search for the band edges over many further k-points): 34 s on 16 vCPUs (AMD EPYC).", "Together these used 51 vCPU-minutes.", "Of these, the runs added for a study of the band edges with spin–orbit coupling (methods run: r²SCAN, r²SCAN+SOC) used 26 vCPU-minutes.", "A calculation may also rest on runs that weren't added for it."]}}